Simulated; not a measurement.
{"formula": "Li5HF4", "space_group": "R-3m", "property": "relaxed structure and formation energy", "method": {"name": "r²SCAN", "program": "dft", "known_error": "On oxides and halides in our tests, it missed measured formation enthalpies by 0.07 eV per atom and volumes by 1% on average. Its competing phases and elements may have used any of our builds. Put on one zero, their energies agreed within 0.13 meV per atom in nine of ten, but about one magnetic run in fifty ended in another state."}, "notes": ["A learned potential took the relaxation's first steps, and DFT finished it. No distortion of lower symmetry was looked for, except any that an order of spins or orbitals brings, so the crystal may be unstable against one.", "The hull is built from a list of measured and predicted phases of these elements, in the same method. Most of those were relaxed by a learned potential and then loosely by DFT, which in a few left the potential's cell as it was.", "A label such as Li1 counts that element's sites, in the structure's order.", "The formation energy is relative to bcc Li, H₂ molecules and F₂ molecules.", "Our list of phases has no other structure of this formula, so none was compared.", "The gap in r²SCAN is typically 20 to 30% too narrow, by our tests."], "structure": {"cell": {"a": 2.823, "c": 34.691}, "sites": [["Li", "3a", 0, 0, 0], ["Li", "6c", 0, 0, 0.2006], ["Li", "6c", 0, 0, 0.3997], ["H", "3b", 0, 0, 0.5], ["F", "6c", 0, 0, 0.0996], ["F", "6c", 0, 0, 0.3001]], "relaxed_in": "r²SCAN", "before_relaxation": {"source": "a calculated one from the Alexandria database", "space_group": "R-3m", "cell": {"a": 2.878, "c": 35.32}, "sites": [["Li", "3a", 0, 0, 0], ["Li", "6c", 0, 0, 0.2], ["Li", "6c", 0, 0, 0.4001], ["H", "3b", 0, 0, 0.5], ["F", "6c", 0, 0, 0.1001], ["F", "6c", 0, 0, 0.3]]}}, "values": {"formation_energy_eV_per_atom": -2.624, "energy_above_hull_meV_per_atom": 7, "cohesive_energy_eV_per_atom": 4.0, "band_gap_eV": 5.96, "gap_is_direct": false, "least_direct_gap_eV": 6.48, "density_g_per_cm3": 2.32, "volume_Å3_per_atom": 7.98, "magnetic_order": "none", "dimensions_of_bonding": 3, "is_polar": false, "nearest_neighbours_Å": {"Li–F": 1.99, "Li–H": 2.01}, "neighbours": {"Li1": "6 F at 2.00 Å [LiF₆ octahedron]", "Li2": "3 F at 2.00 Å and 3 H at 2.01 Å [LiF₃H₃ octahedron]", "Li3": "6 F (3 at 1.99 and 3 at 2.00 Å) [LiF₆ octahedron]", "H": "6 Li at 2.01 Å", "F1": "6 Li (3 at 1.99 and 3 at 2.00 Å)", "F2": "6 Li at 2.00 Å"}, "shortest_distances_of_other_pairs_Å": {"Li–Li": 2.82}, "lowest_mixture_of_other_formulas": [{"formula": "LiF", "space_group": "Fm-3m", "share_of_atoms": 0.8, "formation_energy_eV_per_atom": -3.171, "structure_is_from": "the Materials Project"}, {"formula": "LiH", "space_group": "Fm-3m", "share_of_atoms": 0.2, "formation_energy_eV_per_atom": -0.468, "structure_is_from": "the Materials Project"}], "energy_above_that_mixture_meV_per_atom": 7}, "notes_on_the_results": {"notes": ["Through their 6 F, Li1 and Li3 each share edges with 12 Li, and corners with 6 Li (Li–F–Li 180°). Through its 3 H and 3 F, Li2 shares edges with 12 Li, and corners with 6 Li (Li–F/H–Li 180°).", "The relaxed crystal is itself among the listed phases, one from Alexandria.", "No moments survive from a start with parallel spins.", "The band gap is indirect, from a point near k = (0.33, 0.33, 0.33) to the zone-boundary point k = (0, 0.5, 1). The least direct gap lies at the zone-boundary point k = (0, 0.5, 1). Here k is in the reciprocal axes of the conventional cell."]}, "run_times": {"relaxation_and_ground_state": ["The learned potential PET-MAD, first guess at the structure, which DFT may not use (10 atoms): 17 s on 4 vCPUs (Intel Xeon).", "r²SCAN single point, 2 runs (10 atoms): 5 s (128 k-points, spin-polarised) and 8 s (675 k-points) on 4 vCPUs (Intel Xeon).", "r²SCAN relaxation (10 atoms, 128 k-points, 6 steps): 8 s on 4 vCPUs (Intel Xeon).", "r²SCAN single point with band energies, 2 runs (10 atoms, 128 k-points): 5 s (bands at 21 k-points) and 8 s (bands at 90 k-points) on 4 vCPUs (Intel Xeon).", "Together these used 3.4 vCPU-minutes."]}}